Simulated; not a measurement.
{"material": "amorphous SiO₂/largely crystalline HfO₂ with an oxide layer of 50% La and 50% Zr, at 3.6×10¹⁴ cations/cm²", "family": "thinner and thicker dipole layers between amorphous silica and largely crystalline hafnia", "design": {"dopant": "La", "codopant": "Zr", "share": 50, "cations": 4}, "added_cations_1e14_per_cm2": {"La": 1.81, "Zr": 1.81}, "method": "Learned potentials made this structure. NEP89 quenched the two films, and PET-MAD relaxed them, and then, with every mass set to 25 u, melted the middle of the stack at 5000 K, held it at 3200 K for 4.5 ps, cooled it to 1400 K in 9 ps and then to 100 K, and relaxed it. r²SCAN at 500 eV (PAW, Γ point, dipole correction) then relaxed it for up to 12 steps, towards 0.12 eV/Å. Atoms tagged 0 stayed where the potentials put them, and those tagged 2 moved as one body. The undoped stacks' and crystalline oxides' values were calculated beforehand in the DFT code, with the same PAW files. A threshold shift is the vacuum step of a blank, which is the same stack with a layer of HfO₂, less this stack's. The blank's layer has as many cations as this one. What HSE06 adds to the blank is taken from a blank with eight. No cell was tested for whether bonds still join the silica to the hafnia.", "check_against_measurements": "At this dose the method failed its check. With La, Al and Y, mean shifts from the blank were 0.165 V off, where predicting no shift gives 0.166, though the three came out in the measured order. From the stack with no layer, which wasn't the check's zero, they were 0.05 V off. The measured values were interpolated or scaled from other doses, and the other elements and quantities are unchecked at this one. Measured with La alone, in other stacks: −55 mV for each 10¹⁴/cm² (Suarez-Segovia et al., IEEE Electron Device Letters), and −0.35 V from a cap of unknown dose (Sato et al., VLSI Symposium 2008). No measured shift was compared for Zr.", "limits": "There is no silicon channel, gate metal or fixed charge, and the layer was put at the interface by hand. The potentials have no explicit long-range electrostatics. PET-MAD's energies favour large dipoles more than r²SCAN's do, so it probably exaggerates differences between layers. The slab's free faces can set its gap. The melt's height is fixed by an assumed volume for each oxide, which the added thickness mostly repeats.", "note": "This is one small glass. Its step scatters from glass to glass by 0.6 to 1.2 V, depending on the layer, so only the mean of many is a prediction. A state's shares are as the DFT code divides it among the atoms, and another division would give other shares.", "zero_of_the_shifts": "The blank only adds HfO₂ to HfO₂, which should shift nothing, yet its vacuum step lies 0.21 ± 0.05 V from that of the stack with no layer, for an unknown cause. So the zero of these shifts is unsure by about that much, and those from the blank were mostly more negative than the measured ones.", "threshold_shift_of_all_cells_V": {"mean": -0.257, "standard_error": 0.071, "cells": 127, "mean_from_the_stack_with_no_layer": -0.046}, "r2SCAN": {"vacuum_step_hafnia_less_silica_eV": -1.268, "slab_gap_eV": 4.02, "highest_filled_state_shares": {"O": 0.94, "Si": 0.01, "Hf": 0.03, "La": 0.02, "Zr": 0.0}, "lowest_empty_state_shares": {"O": 0.5, "Si": 0.0, "Hf": 0.49, "La": 0.0, "Zr": 0.01}, "threshold_shift_V": -0.722, "largest_force_left_eV_per_angstrom": 0.26, "dopants": {"La": {"effective_coordination_number": 5.4, "oxygen_bond_angstrom": 2.467, "share_of_its_oxygens_on_Si": 0.62, "share_of_its_oxygens_on_Hf": 0.62}, "Zr": {"effective_coordination_number": 4.31, "oxygen_bond_angstrom": 2.044, "share_of_its_oxygens_on_Si": 0.3, "share_of_its_oxygens_on_Hf": 0.8}}, "Si_O_Si_bridges": 43, "oxygens_on_one_Si": 10, "O_O_bonds": 0}, "structure_from_the_learned_potentials": {"cell_angstrom": [10.5, 10.5, 28.0], "elements": "O O O Si O O O Si Si Si O O O O Si O O O O O O O O O O Si Si O O O Si Si O Si O O Si O O O Si Si Si O Si O O Si O O O O O O O O Si O Si O O Si Si O Si O Si Si O Si O O O Hf O O Hf O O Hf O O O Hf O O Hf Hf Hf O O Hf Hf O O O Hf Hf O O O O O O O Hf O Hf Hf Hf O O O O O O O Hf O O Hf O O Hf O Hf O O O Hf Hf O Hf O O O O O O O O Hf Hf O O O O O O O La O Zr Zr La", "tags": "10011101101011011000001010011010111000100000101001110010001011000011011122122111111212222111221121222212211112121222111122112111111121211222212111111111111", "positions_angstrom": [[2.742, 9.665, 12.247], [8.244, 7.063, 5.15], [1.873, 1.411, 6.969], [2.046, 2.909, 11.028], [9.057, 4.012, 9.506], [2.494, 6.324, 10.121], [1.326, 9.439, 7.238], [7.989, 6.385, 11.081], [10.069, 2.784, 9.592], [7.905, 9.722, 8.445], [7.791, 10.208, 14.686], [9.821, 8.393, 6.428], [7.039, 7.69, 11.513], [9.893, 0.762, 13.314], [4.308, 3.884, 6.358], [0.316, 9.9, 11.307], [5.784, 3.584, 10.131], [9.495, 9.501, 8.775], [7.973, 9.884, 5.234], [5.726, 4.216, 5.635], [7.394, 2.097, 5.502], [3.8, 10.243, 7.463], [8.069, 0.001, 11.717], [7.485, 3.846, 7.551], [7.784, 6.106, 9.459], [7.238, 3.66, 5.938], [0.405, 1.994, 6.718], [0.943, 3.488, 10.016], [7.249, 5.108, 11.815], [1.698, 5.361, 7.705], [1.88, 10.249, 11.011], [2.68, 9.256, 8.086], [3.36, 3.675, 10.508], [4.13, 9.901, 13.075], [9.695, 1.738, 10.748], [7.784, 0.582, 7.564], [1.443, 4.853, 6.174], [3.001, 4.612, 5.664], [5.424, 3.564, 12.834], [8.394, 4.509, 5.16], [8.338, 4.94, 8.409], [3.43, 1.327, 7.358], [1.965, 6.646, 8.644], [0.536, 7.417, 8.701], [6.006, 8.793, 10.876], [4.382, 4.26, 7.962], [4.907, 3.012, 15.189], [0.031, 8.687, 7.831], [7.431, 8.528, 7.406], [2.346, 9.566, 9.635], [4.422, 8.7, 14.133], [1.721, 6.596, 19.109], [0.649, 3.451, 6.081], [0.347, 5.81, 5.371], [6.75, 9.528, 9.609], [4.195, 2.248, 6.271], [9.213, 5.822, 5.686], [9.158, 5.789, 7.313], [5.764, 4.464, 11.546], [9.852, 1.128, 5.838], [4.721, 5.682, 11.461], [9.586, 0.432, 11.723], [8.248, 0.815, 6.01], [3.086, 7.684, 8.025], [8.273, 8.459, 5.991], [10.147, 2.132, 8.114], [3.606, 6.798, 11.211], [4.379, 3.347, 9.313], [3.798, 1.894, 8.831], [9.41, 10.185, 14.458], [2.662, 6.957, 12.575], [4.554, 8.027, 10.625], [9.27, 1.042, 20.574], [5.347, 9.879, 21.275], [1.693, 7.655, 15.13], [4.073, 2.736, 22.473], [5.546, 6.199, 20.963], [3.001, 8.879, 17.685], [9.566, 7.841, 20.04], [3.159, 5.301, 18.579], [4.176, 0.938, 13.578], [9.567, 3.698, 16.716], [0.486, 2.129, 18.457], [2.966, 7.762, 22.219], [8.449, 5.669, 17.935], [1.178, 4.412, 20.78], [5.44, 2.666, 20.932], [7.9, 0.999, 22.111], [0.509, 6.408, 20.762], [0.446, 9.738, 18.648], [4.93, 6.137, 18.896], [6.662, 0.546, 18.445], [2.726, 4.415, 22.082], [3.527, 9.716, 22.668], [9.004, 3.794, 20.2], [7.224, 7.046, 19.9], [0.108, 2.61, 21.04], [9.867, 0.57, 17.678], [6.146, 8.147, 21.764], [6.995, 5.987, 22.46], [3.932, 4.319, 20.437], [6.461, 4.385, 20.556], [7.858, 5.934, 15.177], [8.86, 9.52, 22.073], [1.272, 8.357, 21.31], [4.865, 2.68, 17.106], [5.962, 2.577, 18.852], [1.099, 3.304, 16.956], [6.47, 4.4, 14.783], [8.121, 7.621, 21.634], [1.123, 5.328, 17.007], [9.269, 2.669, 22.592], [9.464, 6.678, 11.692], [1.595, 2.745, 22.645], [1.697, 6.17, 22.524], [1.25, 0.753, 21.104], [1.958, 2.317, 15.508], [1.557, 7.638, 17.128], [7.71, 3.048, 14.247], [6.46, 7.955, 17.096], [10.358, 9.849, 20.511], [4.0, 7.789, 20.561], [8.224, 1.781, 17.894], [3.166, 2.873, 14.061], [6.284, 0.056, 22.85], [3.424, 6.642, 14.597], [8.298, 9.774, 18.281], [2.945, 4.79, 14.524], [5.363, 0.787, 17.012], [8.195, 7.676, 18.239], [9.619, 5.64, 16.111], [3.467, 6.53, 16.88], [8.032, 4.313, 21.958], [3.092, 3.462, 17.788], [6.563, 0.938, 20.546], [10.445, 5.751, 14.263], [6.432, 4.041, 16.858], [6.794, 2.752, 22.441], [9.425, 6.045, 21.97], [3.95, 0.94, 20.597], [4.151, 6.027, 22.482], [4.696, 8.043, 18.185], [2.826, 1.135, 22.243], [5.664, 9.459, 19.252], [2.116, 1.309, 10.831], [5.375, 6.172, 14.42], [5.486, 9.853, 12.044], [10.173, 0.089, 15.829], [9.913, 7.533, 17.002], [9.725, 8.644, 13.954], [6.771, 1.369, 13.194], [1.888, 3.165, 12.576], [0.349, 7.187, 13.149], [7.916, 3.763, 18.294], [6.822, 7.974, 14.606]]}, "structure_after_r2SCAN": {"cell_angstrom": [10.5, 10.5, 28.0], "elements": "O O O Si O O O Si Si Si O O O O Si O O O O O O O O O O Si Si O O O Si Si O Si O O Si O O O Si Si Si O Si O O Si O O O O O O O O Si O Si O O Si Si O Si O Si Si O Si O O O Hf O O Hf O O Hf O O O Hf O O Hf Hf Hf O O Hf Hf O O O Hf Hf O O O O O O O Hf O Hf Hf Hf O O O O O O O Hf O O Hf O O Hf O Hf O O O Hf Hf O Hf O O O O O O O O Hf Hf O O O O O O O La O Zr Zr La", "tags": "10011101101011011000001010011010111000100000101001110010001011000011011122122111111212222111221121222212211112121222111122112111111121211222212111111111111", "positions_angstrom": [[2.899, 9.794, 12.269], [8.244, 7.063, 5.15], [1.873, 1.411, 6.969], [2.058, 2.935, 11.07], [9.012, 3.974, 9.509], [2.509, 6.356, 10.127], [1.326, 9.439, 7.238], [8.009, 6.372, 11.056], [10.021, 2.735, 9.619], [7.905, 9.722, 8.445], [8.276, 10.287, 14.834], [9.821, 8.393, 6.428], [7.088, 7.688, 11.502], [10.194, 0.809, 13.221], [4.308, 3.884, 6.358], [0.439, 9.791, 11.297], [5.801, 3.613, 10.023], [9.495, 9.501, 8.775], [7.973, 9.884, 5.234], [5.726, 4.216, 5.635], [7.394, 2.097, 5.502], [3.8, 10.243, 7.463], [8.232, -0.215, 11.952], [7.485, 3.846, 7.551], [7.797, 6.12, 9.441], [7.238, 3.66, 5.938], [0.405, 1.994, 6.718], [0.809, 3.485, 10.222], [7.264, 5.093, 11.783], [1.698, 5.361, 7.705], [1.984, 10.273, 11.024], [2.68, 9.256, 8.086], [3.297, 3.728, 10.403], [4.336, 9.967, 13.039], [9.604, 1.558, 10.639], [7.784, 0.582, 7.564], [1.443, 4.853, 6.174], [3.001, 4.612, 5.664], [5.401, 3.37, 12.584], [8.394, 4.509, 5.16], [8.338, 4.94, 8.409], [3.43, 1.327, 7.358], [1.965, 6.646, 8.644], [0.536, 7.417, 8.701], [6.069, 8.807, 10.861], [4.382, 4.26, 7.962], [5.48, 3.148, 15.044], [0.031, 8.687, 7.831], [7.431, 8.528, 7.406], [2.435, 9.576, 9.649], [4.742, 8.719, 13.993], [2.322, 6.764, 18.915], [0.649, 3.451, 6.081], [0.347, 5.81, 5.371], [6.812, 9.568, 9.629], [4.195, 2.248, 6.271], [9.213, 5.822, 5.686], [9.158, 5.789, 7.313], [5.796, 4.42, 11.462], [9.852, 1.128, 5.838], [4.76, 5.656, 11.436], [9.694, 0.332, 11.718], [8.248, 0.815, 6.01], [3.086, 7.684, 8.025], [8.273, 8.459, 5.991], [10.147, 2.132, 8.114], [3.693, 6.814, 11.159], [4.372, 3.347, 9.289], [3.798, 1.894, 8.831], [9.848, 10.234, 14.408], [2.812, 7.076, 12.524], [4.644, 8.024, 10.569], [9.894, 1.081, 20.354], [5.97, 9.917, 21.054], [2.204, 7.842, 15.211], [4.696, 2.775, 22.252], [6.17, 6.238, 20.742], [3.755, 9.118, 17.537], [10.191, 7.888, 19.836], [3.705, 5.419, 18.317], [4.478, 0.952, 13.632], [10.192, 3.778, 16.534], [1.079, 2.145, 18.363], [3.59, 7.8, 21.998], [9.096, 5.725, 17.75], [1.802, 4.451, 20.559], [6.064, 2.705, 20.712], [8.524, 1.038, 21.89], [1.132, 6.447, 20.542], [1.158, 9.718, 18.393], [5.522, 6.177, 18.67], [7.295, 0.603, 18.212], [3.35, 4.454, 21.861], [4.151, 9.755, 22.447], [9.633, 3.832, 19.977], [7.84, 7.08, 19.687], [0.731, 2.649, 20.819], [10.487, 0.609, 17.504], [6.769, 8.186, 21.544], [7.618, 6.025, 22.239], [4.556, 4.358, 20.216], [7.084, 4.423, 20.335], [8.486, 6.056, 15.061], [9.484, 9.559, 21.852], [1.895, 8.396, 21.089], [5.451, 2.734, 16.936], [6.58, 2.576, 18.641], [1.718, 3.32, 16.859], [7.036, 4.626, 14.755], [8.745, 7.66, 21.413], [1.759, 5.322, 16.926], [9.892, 2.708, 22.371], [9.487, 6.673, 11.657], [2.219, 2.784, 22.424], [2.32, 6.209, 22.303], [1.874, 0.792, 20.883], [2.574, 2.347, 15.45], [2.134, 8.05, 17.162], [8.02, 3.233, 13.881], [7.102, 8.057, 16.888], [10.981, 9.888, 20.29], [4.623, 7.828, 20.34], [8.858, 1.816, 17.631], [3.658, 3.012, 13.911], [6.907, 0.095, 22.63], [3.826, 6.796, 14.574], [8.998, 9.844, 18.217], [3.443, 4.91, 14.406], [6.042, 0.874, 16.73], [8.799, 7.737, 18.045], [10.341, 5.764, 15.987], [4.036, 6.71, 16.736], [8.656, 4.351, 21.737], [3.708, 3.528, 17.656], [7.187, 0.976, 20.325], [11.008, 5.88, 14.072], [7.038, 4.109, 16.736], [7.417, 2.79, 22.22], [10.048, 6.084, 21.749], [4.573, 0.978, 20.376], [4.775, 6.066, 22.261], [5.349, 8.101, 17.993], [3.449, 1.174, 22.022], [6.345, 9.507, 19.044], [2.067, 1.341, 10.805], [5.859, 6.276, 14.368], [5.592, 9.948, 11.928], [10.796, 0.115, 15.668], [10.502, 7.631, 16.883], [10.078, 8.68, 13.878], [6.982, 1.4, 13.39], [2.156, 3.17, 12.629], [0.588, 7.262, 12.853], [8.593, 3.814, 18.078], [7.364, 8.059, 14.384]]}, "run_times": ["melt and quench of 2 cells with the learned potential PET-MAD, 64 runs (155 atoms): 3,767 to 5,596 s each on 4 vCPUs (AMD EPYC, Intel Xeon).", "r²SCAN relaxation, 128 runs (155 atoms): 109 to 782 s each on 16 vCPUs (AMD EPYC, Intel Xeon).", "HSE06 single point, 3 runs (155 atoms): 532 to 714 s each on 16 vCPUs (AMD EPYC, Intel Xeon)."]}